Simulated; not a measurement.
{"formula": "Cu2MgSiTe4", "space_group": "I-42m", "property": "point defect", "of": {"defect": "Te vacancy"}, "method": {"name": "DD-RSH-CAM supercell at one k-point, with the atoms held where r²SCAN+rVV10 left them after a search in PBEsol, and corrected for its size", "program": "VASP 6.6.1, with our DFT code for the band gap and the permittivities, and pydefect 0.10.1 for the correction", "known_error": "Seven anion vacancies' levels were 0.2 eV from measured ones on average."}, "notes": ["Charges from +2 to 0 were calculated, in a supercell of 48 atoms whose images lie 11.3 Å apart. There, at one mean-value k-point, away from Γ, VASP relaxed eight defect structures with PBEsol, and then, with r²SCAN+rVV10, the best at each charge that the defect held. A relaxation stops, often at its first step in the second functional, once it is predicted to gain under 4 meV more in the first or 8 meV in the second, and that gain is counted. One that runs out of steps may have up to 50 meV left. The size correction (after Kumagai and Oba) uses a static permittivity of 10.5 to 11.1 by axis.", "Only the nearest neighbours are listed, so longer bonds may be left out.", "The remaining notes are on the crystal's structure and ground state.", "r²SCAN+rVV10 puts Cu's and Ag's filled d levels too high, so such a compound's gap is typically 0.6 to 1.1 eV too narrow, and can close.", "With spin–orbit coupling a gap in r²SCAN+rVV10 is usually too narrow, so it needn't be nearer the real one than the gap without."], "caution": "Some of these results are doubtful; see the notes after them.", "values": {"host_band_gap_eV": 1.82, "stable_charges": [2, 1, 0], "further_charges_may_be_stable": true, "transition_levels": [{"charges": "+2/+1", "above_valence_band_eV": 0.25, "below_conduction_band_eV": 1.58}, {"charges": "+1/0", "above_valence_band_eV": 0.33, "below_conduction_band_eV": 1.5}]}, "structure": {"cell": {"a": 6.11, "c": 11.741}, "sites": [["Cu", "4d", 0, 0.5, 0.25], ["Mg", "2a", 0, 0, 0], ["Si", "2b", 0, 0, 0.5], ["Te", "8i", 0.232, 0.232, 0.3667]], "relaxed_in": "r²SCAN+rVV10", "starting_structure": "a calculated one, made by putting other elements into a structure from the Materials Project or the Crystallography Open Database and relaxing it with the learned potential PET-OMat"}, "ground_state": {"method": "r²SCAN+rVV10", "program": "our DFT code", "energy_above_hull_meV_per_atom": 25, "magnetic_order": "none"}, "notes_on_the_results": {"notes": ["VASP then ran DD-RSH-CAM on three of the defect's structures and on the perfect cell, with the atoms held. Those are the states that were stable in r²SCAN or might become so, and the hybrid hasn't tested any other charge. The valence-band top is the perfect cell's highest level, moved by r²SCAN's step from its k-point to the true top, and the gap of 1.8 eV is DD-RSH-CAM's by our DFT code. These values leave out spin–orbit coupling, which narrows the ground state's gap by 0.15 eV. DD-RSH-CAM's share of exact exchange falls from 100% at short range to 11% at long range, which is the inverse of the crystal's electronic permittivity, and is half way between at 0.4 Å. In our tests DD-RSH-CAM gives Cu₂O its measured gap, but makes those of CuCl, CuBr and CuI 0.5 to 0.8 eV too wide.", "As the Fermi level rises through the gap, the defect's charge goes from +2 to +1, then 0. (+2/+1) lies 0.25 eV above the valence-band top and 1.58 eV below the conduction-band bottom. (+1/0) lies 0.33 eV above the valence-band top and 1.50 eV below the conduction-band bottom. No negative state was found to be stable in the gap.", "Counting from the valence-band top, the study from r²SCAN+rVV10's energies, in HSE06's gap of 1.6 eV, has (+2/+1) at 0.07 eV; (+1/0) at 0.21 eV. That puts (+2/+1) 1.49 eV and (+1/0) 1.35 eV below HSE06's conduction-band bottom. Not all of that study's levels are settled.", "At a charge of +2, one Mg atom nearby moves 1.8 Å away from the site, and then has 4 Te at 2.78 to 3.20 Å, 2 Cu at 2.81 to 2.84 Å and 1 Si at 3.23 Å. At a charge of +1, with one unpaired electron and 62% of the atoms' spin on one Si and two Te, one Mg atom nearby moves 1.8 Å away from the site, and then has 4 Te at 2.78 to 3.21 Å, 2 Cu at 2.82 Å and 1 Si at 3.25 Å. At a charge of 0, its nearest Si (at first 2.54 Å away) moves about 0.4 Å inwards, its 2 nearest Cu (at first 2.56 Å away) move about 0.65 Å outwards, and its nearest Mg (at first 2.80 Å away) moves about 0.65 Å inwards.", "No run was made at a negative charge, since the search stops where PBEsol shows no level of the defect's own for more electrons, so such a state isn't ruled out. That near the valence-band top, and at so high a charge, (+2/+1) may not lie in the gap at all, given the error of the correction for the cell's size.", "The charge +1 is stable by only 0.04 eV, which is within this method's error, so it may not be stable at all."]}, "run_times": {"this_property": ["Our DFT code, r²SCAN DFPT permittivity and Born charges with their ground state (8 atoms, 5×5×5 k-mesh, further k-points of its own for the field's response): 84 s on 4 vCPUs (AMD EPYC).", "Our DFT code, RPA@r²SCAN dielectric matrix at one q-point with its ground state (8 atoms, 4 k-points, 914 empty bands, 150 eV screening cutoff): 25 s on 16 vCPUs (AMD EPYC).", "Our DFT code, DD-RSH-CAM single point (8 atoms, 75 k-points): 53 s on 16 vCPUs (AMD EPYC).", "Our DFT code, DD-RSH-CAM's screened stand-in single point with band energies (8 atoms, 75 k-points, bands at 4 k-points): 91 s on 16 vCPUs (AMD EPYC).", "Our DFT code, r²SCAN single point, 2 runs (8 atoms): 13 s (75 k-points) and 15 s (200 k-points) on 4 vCPUs (Intel Xeon).", "Our DFT code, r²SCAN single point with band energies, 3 runs (8 atoms): from 6 s (75 k-points, bands at 14 k-points) to 10 s (75 k-points, bands at 49 k-points) on 4 vCPUs, summing to 24 s.", "Our DFT code, HSE06 single point with band energies (8 atoms, 75 k-points, bands at 4 k-points): 74 s on 16 vCPUs (AMD EPYC).", "Our DFT code, r²SCAN DFPT Γ-point phonons, permittivity and Born charges with their ground state (8 atoms, 5×5×5 k-mesh, further k-points of its own for the field's response): 60 s on 16 vCPUs (AMD EPYC).", "pydefect, finite-size charge corrections, 8 runs: 2 to 3 s each on 4 vCPUs (AMD EPYC), summing to 17 s.", "Its runs, timed or not, include those on the perfect crystal, and the semilocal search for the defect's structures."]}}